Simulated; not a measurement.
{"material": "amorphous Sb₄₆Se₅₄", "family": "infrared chalcogenide glasses", "design": {"base": "Se", "second": "Sb", "second_percent": 46, "third": null, "third_percent": 0, "fourth": null, "fourth_percent": 0}, "nominal_atomic_percent": {"Sb": 46.0, "Se": 54.0}, "method": "One cell of this glass, which learned potentials quenched from the melt and DFT then relaxed. One cell's values scatter about the glass's. The melts were cooled under a load, which was chosen to bring six trial glasses near their measured densities. So fast a quench leaves more disorder than a real glass has, and the composition may really crystallise or unmix. VASP then calculated the cells in r²SCAN+rVV10 at one k-point, without spin. A cell counts as relaxed if no force is over 0.15 eV/Å. A learned potential proposes how the ions follow a strain or a field, and directions in which it slides are pinned. That can leave one cell's modulus a fifth too high. The moduli are Voigt's averages, an upper bound. Neighbours are counted within 0.4 Å of the sum of their covalent radii but not across four-membered rings, and their means are over the atoms. The mean bond length averages each kind of bond's median. The formation energy is from the elements' crystals and molecules, whose runs had their own cutoff and k-meshes, with no correction. The electrons' responses are plain r²SCAN's. The spectrum is of independent electrons on a finer mesh, with the empty bands raised by HSE06's shift. Tauc's line is fitted where α is 100,000 to 400,000 per cm. The index is at 1550 nm, from that spectrum alone. The index leaves out the defects' absorption, below the Tauc gap or under 0.25 eV in r²SCAN. A nearly gapless cell's index can be a fifth from the others'.", "check_against_measurements": {"summary": "Against measurements on chalcogenide films and glasses, this method's mean error, and its root-mean-square error in a change, were: density 3% low and 4% (32 cases, and 1 with no value); Young's modulus 14% low and 20% (32 cases); index 7% high and 11% (18 cases); dielectric constant κ 4% high and 24% (8 cases, and 2 with no value); Tauc gap 22% low and 29% (27 cases). Over amorphous materials of all sorts, they were 1% high and 2% for 50 bond lengths, and 1% high and 13% for 53 coordination numbers. Between like materials the Tauc gap did no better than predicting no change. There were too few cases to judge dielectric constant κ. No formation energy or thermal conductivity was compared.", "properties": {"density": {"bar": "met", "least_change_taken_as_resolved": "10%"}, "Young's modulus": {"bar": "missed, with an error in a change of 20%, against a bar of 13% and 44% for predicting no change", "least_change_taken_as_resolved": "22%"}, "refractive index": {"bar": "missed, with an error in a change of 11%, against a bar of 3.5% and 22% for predicting no change", "least_change_taken_as_resolved": "13%"}, "mean bond length": {"bar": "missed, with an error in a change of 2.7% among films, against a bar of 2% and 22% for predicting no change", "least_change_taken_as_resolved": "4%"}, "mean coordination number": {"bar": "missed, with an error in a change of 13% (15% among films), against a bar of 10% and 69% for predicting no change", "least_change_taken_as_resolved": "17%"}}, "failed": {"Tauc gap, between like materials": "an error in a change of 29%, against a bar of 9% and 24% for predicting no change"}}, "atoms_in_the_cell": {"Sb": 46, "Se": 54}, "density_g_per_cm3": 5.329, "youngs_modulus_gpa": 16.839, "mean_coordination": 2.6, "mean_bond_length_angstrom": 2.671, "formation_energy_ev_per_atom": -0.163, "bulk_modulus_gpa": 16.631, "shear_modulus_gpa": 6.324, "failures": [], "structure_from_the_learned_potential": {"cubic_cell_side_angstrom": 14.368, "positions_angstrom": {"Sb": [[12.006, 5.675, 8.992], [10.146, 13.754, 1.154], [11.316, 8.607, 11.536], [6.608, 6.513, 14.006], [10.496, 4.555, 12.366], [13.38, 10.862, 1.061], [3.799, 4.757, 11.191], [5.32, 14.134, 0.495], [13.057, 6.121, 14.002], [12.701, 0.343, 12.379], [3.293, 5.289, 7.348], [3.116, 10.672, 0.74], [8.719, 0.098, 6.007], [2.731, 4.279, 0.66], [9.377, 4.891, 2.121], [1.732, 0.933, 13.748], [3.15, 13.997, 4.19], [4.345, 11.435, 10.768], [12.806, 2.542, 1.411], [12.051, 3.126, 10.319], [11.048, 3.228, 5.7], [6.017, 9.206, 8.234], [4.689, 6.145, 3.535], [13.859, 0.012, 3.831], [2.936, 10.06, 8.679], [11.611, 12.3, 9.603], [6.528, 10.331, 13.332], [0.04, 12.64, 8.685], [7.745, 2.272, 13.908], [5.885, 1.501, 10.568], [7.397, 6.972, 5.002], [1.48, 10.357, 4.306], [13.767, 8.912, 7.724], [1.07, 4.27, 10.317], [7.522, 14.219, 12.294], [7.125, 4.392, 6.252], [9.377, 2.503, 9.405], [13.757, 6.615, 4.77], [9.542, 9.809, 1.599], [5.106, 13.533, 7.513], [0.965, 7.502, 1.205], [1.307, 2.851, 6.084], [8.599, 8.371, 7.206], [5.874, 12.966, 4.207], [8.521, 10.532, 5.308], [6.097, 7.482, 10.56]], "Se": [[11.403, 9.714, 9.118], [6.227, 8.7, 1.005], [9.941, 6.67, 10.384], [3.939, 1.141, 6.154], [2.823, 12.047, 7.048], [8.968, 11.391, 13.976], [14.054, 0.775, 6.275], [3.232, 13.222, 13.403], [10.044, 4.959, 7.352], [10.338, 2.417, 14.061], [2.149, 5.165, 3.041], [5.043, 4.187, 8.951], [2.835, 6.626, 13.941], [0.806, 10.703, 10.195], [8.635, 3.014, 4.609], [4.28, 8.855, 11.776], [12.373, 12.132, 12.095], [1.982, 6.529, 9.273], [3.981, 14.255, 9.744], [5.938, 4.811, 1.529], [13.57, 11.264, 6.595], [11.384, 0.914, 3.24], [1.359, 7.964, 5.84], [4.987, 3.895, 4.795], [1.619, 12.216, 2.125], [6.649, 11.479, 9.607], [12.015, 4.847, 2.47], [0.74, 0.731, 11.366], [13.823, 4.712, 6.606], [13.861, 14.149, 0.305], [7.984, 8.782, 11.858], [3.119, 8.971, 2.771], [4.681, 7.262, 6.491], [11.716, 8.868, 0.486], [10.717, 11.849, 2.847], [9.713, 6.865, 3.779], [9.593, 0.266, 10.789], [10.773, 1.108, 7.369], [0.251, 3.933, 13.908], [7.988, 3.91, 11.654], [9.203, 6.558, 0.05], [9.052, 12.164, 7.224], [7.989, 0.487, 1.936], [1.649, 2.402, 8.618], [0.803, 9.573, 13.892], [4.127, 1.214, 2.28], [0.551, 2.229, 2.974], [13.624, 9.491, 3.247], [13.55, 7.228, 11.58], [11.965, 7.948, 6.089], [4.403, 2.462, 12.519], [5.887, 10.598, 5.216], [7.082, 1.17, 7.701], [5.604, 11.905, 1.807]]}}, "structure_relaxed_by_dft": {"cubic_cell_side_angstrom": 14.54, "positions_angstrom": {"Sb": [[12.146, 5.681, 9.137], [9.986, 13.576, 0.629], [11.418, 8.542, 11.742], [6.765, 6.537, 14.187], [10.561, 4.572, 12.55], [13.486, 10.975, 1.146], [3.83, 4.853, 11.298], [5.254, 14.335, 0.412], [13.268, 6.085, 14.213], [12.8, 0.206, 12.639], [3.449, 5.529, 7.434], [3.027, 10.728, 0.754], [8.88, 0.038, 6.198], [2.721, 4.33, 0.64], [9.534, 5.037, 2.254], [1.673, 0.941, 13.832], [3.23, 14.069, 4.186], [4.309, 11.66, 10.808], [12.8, 2.505, 1.611], [12.137, 3.132, 10.493], [11.221, 3.271, 5.793], [6.137, 9.51, 8.372], [4.775, 6.177, 3.494], [13.931, 0.086, 4.036], [2.991, 10.268, 8.617], [11.822, 12.304, 9.898], [6.433, 10.313, 13.349], [0.025, 12.774, 8.847], [7.79, 2.288, 14.066], [5.916, 1.549, 10.603], [7.452, 7.122, 5.059], [1.469, 10.538, 4.306], [14.034, 9.007, 7.816], [1.133, 4.453, 10.273], [7.582, 14.455, 12.334], [7.286, 4.522, 6.326], [9.472, 2.536, 9.512], [13.951, 6.669, 4.898], [9.637, 9.845, 1.571], [5.189, 13.689, 7.537], [0.886, 7.515, 1.231], [1.304, 2.912, 6.14], [8.657, 8.536, 7.288], [6.024, 13.166, 3.995], [8.795, 10.742, 5.434], [6.077, 7.63, 10.596]], "Se": [[11.608, 9.744, 9.396], [6.207, 8.754, 0.922], [10.053, 6.71, 10.439], [4.128, 1.088, 6.086], [2.795, 12.355, 7.119], [9.086, 11.317, 13.97], [14.273, 0.847, 6.484], [3.177, 13.385, 13.528], [10.191, 5.005, 7.471], [10.39, 2.477, 14.279], [2.258, 5.134, 3.075], [5.22, 4.464, 9.092], [2.775, 6.694, 14.135], [0.911, 10.826, 10.277], [8.809, 3.108, 4.698], [4.301, 9.062, 11.899], [12.626, 12.151, 12.384], [2.155, 6.755, 9.399], [4.054, 14.432, 9.765], [6.117, 4.86, 1.614], [13.683, 11.366, 6.784], [11.506, 0.972, 3.433], [1.373, 8.087, 5.873], [5.129, 4.008, 4.901], [1.553, 12.341, 2.117], [6.775, 11.616, 10.034], [12.16, 4.914, 2.6], [0.592, 0.7, 11.485], [14.109, 4.809, 6.805], [14.031, 14.376, 0.371], [7.996, 8.71, 12.034], [3.17, 9.148, 2.848], [4.844, 7.521, 6.596], [11.861, 8.908, 0.609], [10.755, 12.046, 2.617], [9.85, 7.005, 3.937], [9.684, 0.27, 10.882], [10.904, 1.164, 7.518], [0.266, 3.923, 14.126], [8.08, 4.008, 11.847], [9.337, 6.714, 0.135], [9.241, 12.322, 7.45], [8.104, 0.355, 1.724], [2.01, 2.634, 8.656], [0.717, 9.593, 14.145], [4.032, 1.161, 2.258], [0.487, 2.236, 3.066], [13.736, 9.667, 3.366], [13.655, 7.17, 11.735], [12.167, 8.001, 6.261], [4.412, 2.504, 12.527], [6.174, 10.849, 5.135], [7.216, 1.122, 7.821], [5.609, 12.071, 1.65]]}}, "run_times": ["melt and quench on a learned NEP in LAMMPS, and an anneal on PET-MAD-S 1.6, 6 runs (100 atoms): 689 to 873 s each on 4 vCPUs (Intel Xeon).", "r²SCAN+rVV10 relaxation in VASP, 6 runs (100 atoms): 651 to 1,660 s each on 16 vCPUs (AMD EPYC, Intel Xeon).", "r²SCAN response to a field in VASP, 4 runs (100 atoms): 1,542 to 2,703 s each on 16 vCPUs (AMD EPYC).", "r²SCAN+rVV10 force constants in VASP, 4 runs (100 atoms): 620 to 738 s each on 16 vCPUs (AMD EPYC, Intel Xeon).", "r²SCAN+rVV10 elastic constants in VASP, 6 runs (100 atoms): 554 to 1,279 s each on 16 vCPUs (AMD EPYC).", "HSE06 levels in VASP, 4 runs (100 atoms): 169 to 247 s each on 16 vCPUs (AMD EPYC, Intel Xeon).", "r²SCAN optical spectrum in VASP, 4 runs (100 atoms): 412 to 584 s each on 16 vCPUs (AMD EPYC, Intel Xeon)."]}